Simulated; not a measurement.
{"formula": "Pt2CoGa", "space_group": "I4/mmm", "property": "plasma frequency and Fermi velocity", "method": {"name": "r²SCAN", "program": "The DFT code and BoltzTraP2 26.3.1", "known_error": "In our tests on 28 metals, its plasma frequencies missed the measured ones by 13% in the median and were mostly too high, most of all in the magnets Fe and FeSn, at 1.7 and 2.6 times the measured."}, "notes": ["BoltzTraP2 interpolated the bands from 301 irreducible k-points. The sums over the Fermi surface are at 300 K, without spin–orbit coupling. The plasma frequency is Drude's, unscreened. All electrons are taken to have one mean free path λ, which isn't calculated. Correlations that make electrons heavier are left out.", "These are the figures of the magnetic order that is given, and can change much with that order.", "The remaining notes are on the crystal's structure and ground state.", "r²SCAN puts the magnetic metals Cr, Fe and Co too low in energy beside many of their compounds, so one that has been made can seem unstable, most of all where that element is among its competing phases.", "r²SCAN can give a metal moments that are too large, or that the real one lacks, and can choose the wrong order."], "values": {"plasma_frequency_eV": 5.76, "rms_fermi_velocity_1e5_m_per_s": 8.54, "resistivity_times_mean_free_path_1e-16_ohm_m2": 14.2, "lowest_plasma_frequency_eV": 5.02, "highest_plasma_frequency_eV": 7.01, "resistivity_times_mean_free_path_along_best_axis_1e-16_ohm_m2": 9.69, "resistivity_times_mean_free_path_along_worst_axis_1e-16_ohm_m2": 18.5, "spin_polarisation_of_current_percent": 66}, "structure": {"cell": {"a": 3.925, "c": 7.243}, "sites": [["Pt", "4d", 0, 0.5, 0.25], ["Co", "2a", 0, 0, 0], ["Ga", "2b", 0, 0, 0.5]], "relaxed_in": "r²SCAN", "starting_structure": "a calculated one from the Alexandria database"}, "ground_state": {"method": "r²SCAN", "program": "dft", "energy_above_hull_meV_per_atom": 2, "magnetic_order": "ferromagnetic"}, "notes_on_the_results": {"notes": ["The plasma frequency is 5.02 eV in the ab plane and 7.01 along c, with a root mean square of 5.76.", "The resistivity times λ is 18.5 × 10⁻¹⁶ Ω m² in the ab plane and 9.69 along c, with a harmonic mean of 14.2.", "The mean plasma frequency is 5.24 eV for the majority spin and 2.39 eV for the minority spin, which add in squares. In these sums the two spins have 0.12 and 0.13 states per eV and atom, with root-mean-square velocities of 11.2 and 4.92 × 10⁵ m/s. With one relaxation time, the current's spin polarisation is 66%, in favour of the majority spin."]}, "run_times": {"this_property": ["r²SCAN single point with band energies, 3 runs (4 atoms, 3,888 k-points, spin-polarised): from 11 s (bands at 320 k-points) to 13 s (bands at 301 k-points) on 16 vCPUs (AMD EPYC), summing to 37 s.", "BoltzTraP2, band interpolation and Boltzmann transport, 2 runs (4 atoms, 9 bands): 21 s (163 irreducible k-points) and 24 s (301 irreducible k-points) on 4 vCPUs (AMD EPYC).", "Together these used 13 vCPU-minutes."]}}